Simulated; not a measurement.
{"material": "amorphous SiO₂/largely crystalline HfO₂ with an oxide layer of 50% Ba and 50% Ca", "family": "dipole layers between amorphous silica and largely crystalline hafnia", "design": {"dopant": "Ca", "codopant": "Ba", "share": 50}, "added_cations_1e14_per_cm2": {"Ba": 3.63, "Ca": 3.63}, "method": "Learned potentials made this structure. NEP89 quenched the two films, and PET-MAD relaxed them, and then, with every mass set to 25 u, melted the middle of the stack at 5000 K, held it at 3200 K for 4.5 ps, cooled it to 1400 K in 9 ps and then to 100 K, and relaxed it. r²SCAN at 500 eV (PAW, Γ point, dipole correction) then relaxed it for up to 12 steps, towards 0.12 eV/Å. Atoms tagged 0 stayed where the potentials put them, and those tagged 2 moved as one body. The undoped stacks' and crystalline oxides' values were calculated beforehand in the DFT code, with the same PAW files. A threshold shift is the vacuum step of a blank, which is the same stack with a layer of HfO₂, less this stack's.", "check_against_measurements": "This method missed its check: for six elements, differences between mean shifts were 0.32 V off, where 0.25 was allowed and predicting no change gives 0.44. That supports a large change's direction, and not its size. The other quantities are unchecked. No measured shift was compared for Ba. No measured shift was compared for Ca.", "limits": "There is no silicon channel, gate metal or fixed charge, and the layer was put at the interface by hand. The potentials have no explicit long-range electrostatics. PET-MAD's energies favour large dipoles more than r²SCAN's do, so it probably exaggerates differences between layers. The slab's free faces can set its gap. The melt's height is fixed by an assumed volume for each oxide, which the added thickness mostly repeats.", "note": "This is one small glass. Its step scatters from glass to glass by 0.6 to 1.2 V, depending on the layer, so only the mean of many is a prediction. A state's shares are as the DFT code divides it among the atoms, and another division would give other shares.", "zero_of_the_shifts": "The blank only adds HfO₂ to HfO₂, which should shift nothing, yet its vacuum step lies 0.26 ± 0.05 V from that of the stack with no layer, for an unknown cause. So the zero of these shifts is unsure by about that much, and those from the blank were mostly more negative than the measured ones.", "threshold_shift_of_all_cells_V": {"mean": -1.093, "standard_error": 0.077, "cells": 128, "mean_from_the_stack_with_no_layer": -0.828}, "r2SCAN": {"vacuum_step_hafnia_less_silica_eV": -1.257, "slab_gap_eV": 4.437, "highest_filled_state_shares": {"O": 0.95, "Si": 0.0, "Hf": 0.05, "Ba": 0.0, "Ca": 0.0}, "lowest_empty_state_shares": {"O": 0.41, "Si": 0.0, "Hf": 0.56, "Ba": 0.01, "Ca": 0.02}, "threshold_shift_V": -0.742, "largest_force_left_eV_per_angstrom": 0.074, "dopants": {"Ba": {"effective_coordination_number": 6.36, "oxygen_bond_angstrom": 2.769, "share_of_its_oxygens_on_Si": 0.48, "share_of_its_oxygens_on_Hf": 0.57}, "Ca": {"effective_coordination_number": 5.22, "oxygen_bond_angstrom": 2.403, "share_of_its_oxygens_on_Si": 0.09, "share_of_its_oxygens_on_Hf": 0.95}}, "Si_O_Si_bridges": 46, "oxygens_on_one_Si": 5, "O_O_bonds": 0}, "HSE06_on_that_structure": {"vacuum_step_hafnia_less_silica_eV": -1.354, "slab_gap_eV": 5.491}, "structure_from_the_learned_potentials": {"cell_angstrom": [10.5, 10.5, 29.0], "elements": "O O O O Si O O Si O O O Si O O Si O O Si O O O O O O O O O O Si O Si O Si O O Si O Si O O O O Si O Si O O Si O O Si Si Si O O Si O O O O O Si Si O Si Si O Si Si Si O O O O O O O O O O O Hf Hf O Hf Hf O O O O O O O O O O O O O Hf O Hf O Hf O O O Hf O O O O Hf O O O O O Hf O Hf O Hf Hf Hf Hf Hf Hf Hf Hf O O O Hf Hf O O Hf O O O Hf O Hf O O Ba Ba Ba Ca Ca Ca Ba O O O O O O Ca", "tags": "1011110101001111001100110100100110001000100101010101011100000001010010011121111122212121112221212222221212111222111122121121111121221222222211121111111111111111", "positions_angstrom": [[0.847, 1.921, 9.893], [8.316, 8.392, 5.472], [4.179, 3.76, 11.712], [1.702, 10.261, 12.719], [2.875, 0.315, 13.712], [9.953, 5.707, 12.813], [6.318, 6.711, 5.293], [4.588, 2.161, 11.775], [1.421, 1.264, 5.547], [6.707, 0.723, 9.979], [6.534, 1.057, 5.972], [5.37, 5.598, 5.985], [5.033, 9.141, 10.296], [4.457, 5.032, 9.506], [8.636, 9.204, 11.489], [0.378, 2.991, 12.186], [9.181, 1.003, 5.613], [1.27, 0.757, 8.844], [7.62, 10.252, 12.238], [8.807, 1.771, 11.301], [0.269, 9.429, 5.748], [5.67, 9.144, 5.78], [8.57, 7.736, 12.171], [3.369, 7.428, 9.184], [2.613, 5.385, 7.588], [6.468, 5.031, 11.602], [7.86, 4.992, 8.149], [8.038, 2.604, 7.33], [5.009, 5.12, 11.04], [3.978, 0.631, 5.748], [2.709, 4.539, 6.204], [9.326, 6.154, 10.14], [3.924, 7.964, 10.624], [3.137, 3.019, 6.501], [5.168, 0.045, 8.045], [8.206, 8.943, 8.372], [1.387, 9.941, 9.818], [0.126, 0.5, 6.131], [1.202, 4.577, 5.612], [2.591, 0.856, 7.917], [3.754, 1.518, 13.009], [9.595, 8.329, 7.794], [6.825, 8.054, 6.055], [4.39, 6.62, 11.487], [2.78, 1.459, 6.416], [4.29, 1.264, 10.428], [8.992, 4.563, 5.81], [9.785, 6.732, 11.597], [10.44, 6.802, 5.819], [6.193, 2.021, 12.161], [10.389, 5.257, 6.292], [1.242, 9.255, 11.351], [3.793, 6.082, 8.429], [10.104, 9.854, 11.664], [9.451, 3.641, 9.854], [7.33, 1.143, 11.394], [3.939, 5.173, 5.316], [8.042, 10.459, 7.807], [7.034, 8.044, 7.684], [0.086, 0.824, 7.743], [4.993, 6.322, 7.386], [9.786, 8.22, 6.178], [7.77, 4.099, 6.8], [8.207, 8.964, 9.959], [9.235, 4.966, 9.019], [5.226, 0.133, 9.65], [6.305, 4.276, 6.141], [5.329, 0.082, 6.422], [10.184, 2.596, 10.812], [7.97, 1.132, 6.695], [10.423, 5.112, 7.927], [2.801, 8.637, 11.488], [4.388, 3.651, 20.094], [9.698, 3.565, 19.98], [5.656, 7.104, 23.652], [9.602, 7.045, 20.031], [5.765, 1.902, 18.267], [0.441, 5.494, 18.18], [7.965, 1.616, 15.818], [7.06, 9.84, 16.708], [8.419, 1.852, 21.89], [1.699, 8.849, 23.279], [4.285, 0.101, 22.18], [3.981, 9.833, 14.47], [9.533, 3.603, 22.179], [8.839, 5.586, 18.701], [5.697, 5.347, 21.696], [9.143, 4.025, 17.08], [2.68, 9.038, 16.949], [4.966, 8.41, 17.718], [8.098, 7.099, 23.705], [2.846, 0.1, 23.703], [3.17, 5.351, 21.891], [3.407, 1.432, 17.166], [0.406, 7.102, 23.651], [8.5, 1.558, 18.481], [5.656, 3.6, 23.654], [0.449, 8.849, 21.694], [2.847, 3.6, 23.707], [1.698, 5.35, 23.279], [8.098, 0.1, 23.703], [6.951, 8.849, 23.28], [1.354, 10.454, 18.88], [1.699, 1.848, 23.279], [4.208, 7.116, 20.077], [0.447, 5.351, 21.693], [1.812, 2.965, 18.924], [3.487, 8.762, 19.048], [6.961, 6.822, 18.998], [3.17, 1.852, 21.89], [8.421, 8.85, 21.89], [8.418, 5.351, 21.889], [7.083, 7.902, 17.296], [9.581, 0.106, 20.172], [8.591, 6.596, 16.95], [9.124, 8.958, 18.099], [8.098, 3.602, 23.706], [5.697, 1.842, 21.697], [7.367, 3.042, 17.261], [0.446, 1.841, 21.695], [0.671, 3.759, 17.238], [1.718, 7.798, 19.142], [6.95, 1.848, 23.281], [0.016, 8.829, 19.569], [4.236, 8.213, 15.737], [5.469, 5.451, 19.473], [3.847, 1.979, 19.036], [0.002, 1.82, 19.485], [4.284, 3.602, 22.183], [8.866, 0.216, 16.981], [2.847, 7.1, 23.704], [5.698, 8.848, 21.696], [4.125, 0.116, 19.893], [9.535, 0.101, 22.178], [6.95, 5.35, 23.281], [3.17, 8.85, 21.89], [0.406, 3.602, 23.649], [4.285, 7.102, 22.18], [5.657, 0.101, 23.652], [0.406, 0.101, 23.651], [7.136, 4.341, 18.853], [1.706, 0.331, 16.8], [6.064, 7.306, 15.617], [9.535, 7.101, 22.178], [0.621, 7.647, 11.389], [2.008, 1.027, 14.878], [0.641, 7.298, 16.287], [7.43, 5.564, 13.837], [1.823, 4.854, 13.065], [2.075, 5.501, 19.747], [6.97, 0.926, 19.957], [5.508, 1.061, 15.986], [10.038, 1.087, 13.757], [4.086, 5.333, 18.122], [1.688, 4.277, 15.695], [3.169, 6.73, 15.202], [0.197, 1.721, 17.288], [5.988, 3.576, 15.929], [10.467, 9.982, 15.936], [4.0, 4.735, 16.097]]}, "structure_after_r2SCAN": {"cell_angstrom": [10.5, 10.5, 29.0], "elements": "O O O O Si O O Si O O O Si O O Si O O Si O O O O O O O O O O Si O Si O Si O O Si O Si O O O O Si O Si O O Si O O Si Si Si O O Si O O O O O Si Si O Si Si O Si Si Si O O O O O O O O O O O Hf Hf O Hf Hf O O O O O O O O O O O O O Hf O Hf O Hf O O O Hf O O O O Hf O O O O O Hf O Hf O Hf Hf Hf Hf Hf Hf Hf Hf O O O Hf Hf O O Hf O O O Hf O Hf O O Ba Ba Ba Ca Ca Ca Ba O O O O O O Ca", "tags": "1011110101001111001100110100100110001000100101010101011100000001010010011121111122212121112221212222221212111222111122121121111121221222222211121111111111111111", "positions_angstrom": [[0.895, 1.896, 9.916], [8.316, 8.392, 5.472], [4.265, 3.851, 11.726], [1.736, 10.412, 12.355], [2.83, 0.354, 13.448], [9.911, 5.844, 12.956], [6.318, 6.711, 5.293], [4.642, 2.252, 11.738], [1.421, 1.264, 5.547], [6.704, 0.75, 9.945], [6.534, 1.057, 5.972], [5.37, 5.598, 5.985], [4.938, 9.249, 10.342], [4.435, 5.031, 9.501], [8.589, 9.218, 11.474], [0.321, 3.202, 12.041], [9.181, 1.003, 5.613], [1.27, 0.757, 8.844], [7.597, 10.294, 12.204], [8.829, 1.776, 11.224], [0.269, 9.429, 5.748], [5.67, 9.144, 5.78], [8.471, 7.767, 12.174], [3.397, 7.443, 9.166], [2.613, 5.385, 7.588], [6.59, 5.038, 11.438], [7.86, 4.992, 8.149], [8.038, 2.604, 7.33], [5.106, 5.171, 10.983], [3.978, 0.631, 5.748], [2.709, 4.539, 6.204], [9.296, 6.051, 10.227], [3.92, 7.988, 10.613], [3.137, 3.019, 6.501], [5.168, 0.045, 8.045], [8.206, 8.943, 8.372], [1.359, 9.871, 9.71], [0.126, 0.5, 6.131], [1.202, 4.577, 5.612], [2.591, 0.856, 7.917], [3.815, 1.593, 12.969], [9.595, 8.329, 7.794], [6.825, 8.054, 6.055], [4.516, 6.676, 11.437], [2.78, 1.459, 6.416], [4.309, 1.383, 10.383], [8.992, 4.563, 5.81], [9.677, 6.748, 11.654], [10.44, 6.802, 5.819], [6.238, 2.083, 12.115], [10.389, 5.257, 6.292], [1.185, 9.23, 11.239], [3.793, 6.082, 8.429], [10.068, 9.842, 11.605], [9.431, 3.542, 9.664], [7.345, 1.176, 11.346], [3.939, 5.173, 5.316], [8.042, 10.459, 7.807], [7.034, 8.044, 7.684], [0.086, 0.824, 7.743], [4.993, 6.322, 7.386], [9.786, 8.22, 6.178], [7.77, 4.099, 6.8], [8.148, 8.939, 9.953], [9.235, 4.966, 9.019], [5.207, 0.199, 9.64], [6.305, 4.276, 6.141], [5.329, 0.082, 6.422], [10.181, 2.629, 10.715], [7.97, 1.132, 6.695], [10.423, 5.112, 7.927], [2.694, 8.465, 11.478], [4.079, 3.603, 19.558], [9.418, 3.496, 19.431], [5.366, 7.006, 23.114], [9.333, 6.944, 19.504], [5.515, 1.812, 17.834], [0.172, 5.411, 17.631], [7.742, 1.506, 15.33], [6.762, 9.817, 16.345], [8.129, 1.755, 21.352], [1.408, 8.752, 22.74], [3.995, 0.003, 21.641], [3.878, 9.793, 14.151], [9.242, 3.505, 21.641], [8.588, 5.475, 18.194], [5.407, 5.249, 21.158], [8.868, 3.902, 16.545], [2.439, 8.888, 16.485], [4.738, 8.287, 17.278], [7.808, 7.001, 23.166], [2.556, 0.002, 23.165], [2.88, 5.253, 21.353], [3.191, 1.284, 16.758], [0.115, 7.004, 23.112], [8.222, 1.447, 18.0], [5.366, 3.502, 23.116], [0.158, 8.751, 21.155], [2.556, 3.502, 23.168], [1.408, 5.252, 22.74], [7.807, 0.002, 23.164], [6.66, 8.751, 22.742], [1.11, 10.366, 18.443], [1.409, 1.75, 22.74], [3.927, 6.988, 19.552], [0.157, 5.253, 21.154], [1.526, 2.87, 18.414], [3.229, 8.643, 18.563], [6.729, 6.727, 18.53], [2.879, 1.754, 21.352], [8.13, 8.752, 21.351], [8.128, 5.254, 21.35], [6.865, 7.854, 16.87], [9.301, -0.014, 19.633], [8.311, 6.475, 16.428], [8.832, 8.828, 17.579], [7.807, 3.504, 23.168], [5.406, 1.744, 21.158], [7.101, 2.911, 16.828], [0.156, 1.744, 21.156], [0.404, 3.658, 16.738], [1.452, 7.698, 18.66], [6.659, 1.751, 22.742], [-0.252, 8.706, 19.05], [4.039, 8.079, 15.306], [5.205, 5.356, 18.941], [3.608, 1.864, 18.581], [-0.286, 1.734, 18.983], [3.994, 3.504, 21.644], [8.619, 0.125, 16.495], [2.556, 7.002, 23.166], [5.407, 8.75, 21.158], [3.902, -0.015, 19.399], [9.245, 0.003, 21.639], [6.659, 5.252, 22.742], [2.879, 8.752, 21.351], [0.116, 3.504, 23.11], [3.994, 7.004, 21.641], [5.366, 0.004, 23.114], [0.115, 0.003, 23.112], [6.876, 4.257, 18.345], [1.477, 0.181, 16.417], [5.885, 7.268, 15.164], [9.245, 7.003, 21.639], [0.514, 7.634, 11.342], [1.886, 0.992, 14.581], [0.334, 7.162, 15.625], [7.353, 5.384, 13.873], [1.862, 5.135, 12.635], [1.819, 5.396, 19.204], [6.656, 0.64, 19.399], [5.288, 0.962, 15.464], [10.022, 1.305, 13.603], [3.872, 5.269, 17.544], [1.428, 4.154, 15.209], [2.995, 6.592, 14.697], [-0.075, 1.602, 16.787], [5.763, 3.46, 15.463], [10.268, 9.859, 15.496], [3.73, 4.523, 15.578]]}, "run_times": ["melt and quench of 2 cells with the learned potential PET-MAD, 64 runs (160 atoms): 1,966 to 6,242 s each on 4 vCPUs (AMD EPYC, Intel Xeon).", "r²SCAN relaxation, 128 runs (160 atoms): 118 to 1,112 s each on 16 vCPUs (AMD EPYC, Intel Xeon).", "HSE06 single point, 4 runs (160 atoms): 519 to 1,405 s each on 16 vCPUs (AMD EPYC, Intel Xeon)."]}